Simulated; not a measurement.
{"formula": "Ba2MgPd4Sn3", "space_group": "P-4m2", "property": "relaxed structure and formation energy", "method": {"name": "r²SCAN", "program": "dft", "known_error": "On alloys and other crystals with few anions or none in our tests, it missed measured formation enthalpies by 0.05 eV per atom and volumes by 1.5% on average. Its competing phases and elements may have used any of our builds. Put on one zero, their energies agreed within 0.13 meV per atom in nine of ten, but about one magnetic run in fifty ended in another state."}, "notes": ["A learned potential took the relaxation's first steps, and DFT finished it. No distortion of lower symmetry was looked for, except any that an order of spins or orbitals brings, so the crystal may be unstable against one.", "The values with spin–orbit coupling rest on a further run, with no atom moved. All the others leave it out.", "The hull is built from a list of measured and predicted phases of these elements, in the same method. Most of those were relaxed by a learned potential and then loosely by DFT, which in a few left the potential's cell as it was.", "In our tests the cohesive energies of 22 transition metals missed by 0.4 eV per atom on average, and a compound carries its elements' errors in proportion.", "The states at the Fermi level are averaged over about 0.1 eV.", "A label such as Pd1 counts that element's sites, in the structure's order.", "Our list of phases has no other structure of this formula, so none was compared.", "r²SCAN puts grey tin, the reference for Sn, about 0.1 eV per atom too far below white tin, the metal (against the real difference in Mehl et al., arXiv:2010.07168). So a metal's formation energy can be about 0.1 eV too high for each Sn atom, as our fit to measured intermetallics also finds, with a wide scatter. That changes its energy above the hull only where elemental Sn is a competing phase."], "structure": {"cell": {"a": 4.731, "c": 10.847}, "sites": [["Ba", "2g", 0, 0.5, 0.2553], ["Mg", "1a", 0, 0, 0], ["Pd", "1c", 0.5, 0.5, 0.5], ["Pd", "1d", 0, 0, 0.5], ["Pd", "2g", 0, 0.5, 0.8724], ["Sn", "1b", 0.5, 0.5, 0], ["Sn", "2g", 0, 0.5, 0.6192]], "relaxed_in": "r²SCAN", "before_relaxation": {"source": "a calculated one from the Alexandria database", "space_group": "P-4m2", "cell": {"a": 4.788, "c": 10.801}, "sites": [["Ba", "2g", 0, 0.5, 0.255], ["Mg", "1a", 0, 0, 0], ["Pd", "1c", 0.5, 0.5, 0.5], ["Pd", "1d", 0, 0, 0.5], ["Pd", "2g", 0, 0.5, 0.8738], ["Sn", "1b", 0.5, 0.5, 0], ["Sn", "2g", 0, 0.5, 0.6192]]}}, "values": {"formation_energy_eV_per_atom": -0.729, "energy_above_hull_meV_per_atom": 41, "cohesive_energy_eV_per_atom": 3.93, "band_gap_eV": 0.0, "states_at_fermi_level_per_eV_per_atom": 0.6, "unenhanced_sommerfeld_coefficient_mJ_per_K2_per_mol_of_atoms": 1.41, "density_g_per_cm3": 7.39, "volume_Å3_per_atom": 24.28, "magnetic_order": "none", "formation_energy_with_spin_orbit_eV_per_atom": -0.725, "band_gap_with_spin_orbit_eV": 0.0, "states_at_fermi_level_with_spin_orbit_per_eV_per_atom": 0.6, "dimensions_of_bonding": 3, "is_polar": false, "nearest_neighbours_Å": {"Pd–Sn": 2.7, "Mg–Pd": 2.74, "Ba–Pd": 3.56}, "neighbours": {"Ba": "8 Pd (4 at 3.56 and 4 at 3.62 Å), 6 Sn (4 at 3.61 and 2 at 3.64 Å) and 2 Mg at 3.64 Å [1 more Sn at 3.95 Å]", "Mg": "4 Pd at 2.74 Å, 4 Sn at 3.35 Å and 4 Ba at 3.64 Å [distorted cuboctahedron]", "Pd1 and Pd2": "4 Sn at 2.70 Å, 4 Pd at 3.35 Å and 4 Ba at 3.56 Å", "Pd3": "2 Mg at 2.74 Å, 3 Sn (2 at 2.74 and 1 at 2.75 Å) and 4 Ba at 3.62 Å", "Sn1": "4 Pd at 2.74 Å, 4 Mg at 3.35 Å and 4 Ba at 3.64 Å [distorted cuboctahedron]", "Sn2": "5 Pd (4 at 2.70 and 1 at 2.75 Å) and 4 Ba at 3.61 Å [1 more Ba at 3.95 Å]"}, "lowest_mixture_of_other_formulas": [{"formula": "BaPdSn", "space_group": "P2_1/c", "share_of_atoms": 0.45, "formation_energy_eV_per_atom": -0.83, "structure_is_from": "OQMD"}, {"formula": "Mg2Pd3Sn", "space_group": "P-3m1", "share_of_atoms": 0.3, "formation_energy_eV_per_atom": -0.695, "structure_is_from": "Alexandria"}, {"formula": "BaPd2Sn2", "space_group": "P2_1/m", "share_of_atoms": 0.25, "formation_energy_eV_per_atom": -0.752, "structure_is_from": "OQMD"}], "energy_above_that_mixture_meV_per_atom": 41}, "notes_on_the_results": {"notes": ["The formation energy is relative to bcc Ba, hcp Mg, fcc Pd (ferromagnetic in r²SCAN, unlike the real metal; the moments lower that metal by about 10 meV per Pd atom) and grey Sn.", "No lower state came from starting with parallel or opposed spins."]}, "run_times": {"relaxation_and_ground_state": ["The learned potential PET-MAD, first guess at the structure, which DFT may not use (10 atoms): 12 s on 4 vCPUs (AMD EPYC).", "r²SCAN single point, 11 runs: from 14 s (10 atoms, 128 k-points, light settings) to 48 s (20 atoms, 64 k-points, spin-polarised, light settings) on 4 vCPUs (AMD EPYC), summing to 5.2 min.", "r²SCAN single point (20 atoms, 64 k-points, spin-polarised, light settings): 20 s on 16 vCPUs (AMD EPYC).", "r²SCAN relaxation (10 atoms, 192 k-points, 4 steps): 11 s on 16 vCPUs (AMD EPYC).", "r²SCAN single point with band energies (10 atoms, 196 k-points, bands at 93 k-points): 19 s on 16 vCPUs (AMD EPYC).", "r²SCAN single point with density of states (10 atoms, 72 k-points, 576-point k-mesh for the density of states): 32 s on 4 vCPUs (AMD EPYC).", "r²SCAN+SOC single point with density of states (10 atoms, 72 k-points, 576-point k-mesh for the density of states): 33 s on 16 vCPUs (AMD EPYC).", "Together these used 46 vCPU-minutes."]}}